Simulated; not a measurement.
{"formula": "Sr3Cu2P4", "space_group": "C2/m", "property": "Bader charges", "method": {"name": "r²SCAN, with Bader's analysis of the density", "program": "our DFT code", "known_error": "In our tests on over 100 crystals, our DFT code's and VASP's mean charges of an element differed by 0.01 e in the median, and by about 0.3 e at most, in perchlorates, where our DFT code's match a calculation with all the electrons."}, "notes": ["Sites are numbered by element in the order of the structure's list, and are given only where an element's atoms differ by 0.05 e or more.", "A Bader charge is not an oxidation state: in a salt it's usually smaller, and in an alloy it also counts how the atoms share the space.", "Our own script averages the atoms' charges, and gives any maximum of the density on a bond between two like atoms of a non-metal or metalloid to those atoms.", "Electrons between the atoms, as in an electride, count as an atom's unless the density has a maximum there."], "values": {"mean_charges_e": {"Sr": 1.43, "Cu": -0.03, "P": -1.06}, "charges_of_unlike_sites_e": {"P1": -1.34, "P2": -0.77}, "mean_basin_volumes_Å3": {"Sr": 18.7, "Cu": 16.5, "P": 26.3}}, "structure": {"cell": {"a": 11.372, "b": 4.066, "c": 8.559, "beta": 100.96}, "sites": [["Sr", "2a", 0, 0, 0], ["Sr", "4i", 0.3605, 0, 0.344], ["Cu", "4i", 0.3662, 0, 0.7344], ["P", "4i", 0.0874, 0, 0.3562], ["P", "4i", 0.2783, 0, 0.9511]], "relaxed_in": "r²SCAN", "starting_structure": "a calculated one from the Alexandria database"}, "ground_state": {"method": "r²SCAN", "program": "our DFT code", "energy_above_hull_meV_per_atom": 44, "magnetic_order": "none"}, "run_times": {"this_property": ["Our DFT code, r²SCAN single point with Bader charges (9 atoms, 480 k-points): 12 s on 16 vCPUs (AMD EPYC)."]}}